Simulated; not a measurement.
{"material": "amorphous Ge₄₄Se₃₈Te₁₈", "nominal_atomic_percent": {"Ge": 44.0, "Se": 38.0, "Te": 18.0}, "how_its_cells_were_made": "A learned potential (a NEP) cooled 6 melts of about 100 atoms (starting temperature 1200 K) at 0.7 K/ps, under 0.3 GPa, and another, PET-MAD, annealed them. VASP, in r²SCAN+rVV10 without spin, then relaxed each glass's atoms and volume at 0 K. The melts were cooled under a load, which was chosen to bring six trial glasses near their measured densities. So fast a quench leaves more disorder than a real glass has, and the composition may really crystallise or unmix.", "cell": "Number 2 of 6. One cell's values scatter about the glass's.", "atoms_in_the_cell": {"Ge": 44, "Se": 38, "Te": 18}, "structure": {"method": "A learned potential's quench, last relaxed in r²SCAN+rVV10 by our DFT code.", "cubic_cell_side_angstrom": 14.188, "positions_angstrom": {"Ge": [[0.97, 2.38, 10.94], [12.02, 8.5, 13.03], [0.24, 8.14, 7.46], [13.53, 13.93, 9.42], [6.08, 5.82, 10.58], [9.28, 10.61, 13.14], [12.59, 5.07, 4.81], [11.67, 0.16, 7.65], [7.35, 6.77, 7.0], [10.04, 3.68, 1.8], [8.73, 12.49, 6.48], [5.16, 13.86, 8.88], [8.36, 8.97, 3.94], [3.11, 7.48, 0.02], [8.06, 3.09, 8.55], [13.47, 5.83, 11.71], [9.54, 6.44, 9.74], [14.11, 12.62, 4.13], [2.91, 8.66, 5.03], [2.86, 12.77, 9.8], [10.94, 0.37, 4.5], [13.09, 5.4, 1.07], [3.91, 1.17, 2.21], [10.99, 2.35, 11.81], [0.96, 6.02, 8.66], [3.14, 13.46, 5.48], [7.31, 12.15, 3.41], [6.71, 14.13, 5.06], [3.77, 5.74, 6.9], [2.81, 1.45, 12.44], [8.73, 0.18, 10.38], [0.53, 10.64, 7.5], [7.19, 1.65, 3.29], [13.69, 2.33, 2.9], [1.79, 8.88, 12.54], [10.71, 10.53, 1.72], [7.03, 6.25, 1.33], [8.72, 11.87, 9.88], [5.49, 9.57, 12.83], [3.28, 3.64, 9.86], [0.36, 9.82, 1.54], [4.86, 4.42, 3.37], [11.09, 7.47, 6.09], [2.68, 12.28, 0.22]], "Se": [[4.2, 9.69, 0.64], [6.57, 1.3, 10.04], [1.56, 0.71, 9.0], [14.01, 8.18, 11.19], [0.59, 10.94, 13.56], [1.69, 4.56, 6.9], [2.64, 5.99, 10.32], [12.54, 13.53, 2.66], [6.2, 10.2, 4.17], [1.36, 7.7, 1.72], [3.23, 2.76, 3.85], [13.05, 11.51, 5.96], [5.26, 4.39, 8.22], [11.33, 6.11, 12.65], [7.25, 7.66, 9.34], [9.3, 0.72, 12.62], [3.64, 8.04, 7.44], [1.57, 11.32, 2.97], [12.14, 8.39, 8.07], [9.32, 8.9, 0.64], [4.7, 5.28, 1.21], [12.11, 2.98, 0.82], [8.26, 4.42, 10.7], [5.97, 1.7, 1.19], [0.26, 4.77, 3.16], [0.56, 7.87, 5.15], [3.66, 13.36, 12.15], [9.46, 1.32, 2.52], [1.08, 0.32, 5.09], [12.53, 9.32, 2.64], [13.19, 4.91, 9.53], [9.75, 11.12, 3.82], [10.75, 12.19, 0.07], [12.26, 2.48, 4.98], [10.37, 1.73, 9.27], [4.44, 6.33, 4.71], [10.59, 12.16, 8.19], [8.53, 0.8, 6.46]], "Te": [[8.28, 4.18, 0.03], [3.73, 9.65, 10.88], [3.03, 11.21, 6.8], [8.87, 9.02, 6.6], [13.19, 0.62, 11.91], [6.98, 7.4, 12.95], [9.72, 5.26, 7.17], [6.96, 11.76, 12.76], [10.46, 9.63, 11.09], [0.83, 4.62, 13.35], [6.59, 11.76, 8.1], [4.56, 3.37, 12.25], [4.41, 12.97, 3.21], [1.81, 1.01, 0.69], [14.12, 11.43, 9.91], [7.2, 4.01, 4.37], [10.53, 5.81, 3.18], [4.7, 1.07, 6.61]]}}, "density": {"method": "The volume that VASP's r²SCAN+rVV10 gave after the learned potential's quench.", "known_error": "It was about 4% under the measured density in 32 chalcogenide glasses and films.", "g_per_cm3": 4.94}, "thermal_conductivity": {"method": "Calculated by the harmonic theory of Allen and Feldman, in r²SCAN+rVV10 without spin, by our plane-wave PAW DFT code. That relaxed the cell's atoms again at its volume, to 0.003 eV/Å, and found its force constants by perturbation theory, at 300 eV and Γ. They were interpolated to 4×4×4 wavevectors, with the long-ranged forces of the Born charges. A mode's diffusivity sums its couplings to the others by the heat flux, and we gave that sum's delta function a Gaussian's standard deviation of 0.38 meV, which is four spacings of the lower half of the modes. The modes have Bose–Einstein statistics, and the structure is frozen at every temperature. Anharmonicity, the long free paths of sound waves, any electrons' heat and a film's interfaces are left out.", "known_error": "It usually reads low, and it failed its check on changes. For about 35 chalcogenide glasses and films at room temperature, it gave a median of about 0.75 of the measured value, and 0.6 to 1.15 for eight in ten. Most bulk selenides read about 0.7, as did Ge₂Sb₂Te₅, the best-measured film, while one laboratory's films and two Te-rich glasses mostly read high. It followed the changes among bulk Ge–Ga–Se glasses, but among like tellurides it did worse than assuming none. Other temperatures are unchecked, and many such glasses soften or crystallise below 600 K.", "at_300_k_w_per_m_k": 0.169, "along_x_y_and_z_at_300_k_w_per_m_k": [0.192, 0.158, 0.156], "by_temperature_w_per_m_k": {"100 K": 0.153, "150 K": 0.162, "200 K": 0.166, "250 K": 0.167, "300 K": 0.169, "400 K": 0.17, "500 K": 0.17, "600 K": 0.17}}, "dielectric_response": {"method": "Perturbation theory in r²SCAN+rVV10 by our DFT code, on one shifted k-point, with the ions' part from the harmonic modes at Γ. One soft mode can dominate that part in a cell.", "known_error": "These weren't checked against measurements, and defect levels in a quenched cell's gap can inflate them. In 99 chalcogenide cells the electronic constant was a median 6% above that of a method in VASP, and the static one 9%. In this cell, the program warned that the k-points may be too few for this response.", "electronic_dielectric_constant": 12.0, "static_dielectric_constant": 21.3, "mean_born_charges_e": {"Ge": 2.35, "Se": -2.0, "Te": -1.54}}, "run_times": ["r²SCAN+rVV10 relaxation, perturbation theory with a field and Allen–Feldman sums in our DFT code (100 atoms): 1,005 s on 16 vCPUs (AMD EPYC)."]}